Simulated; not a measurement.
{"formula": "Ti2N", "space_group": "I4_1/amd", "property": "thermal expansion", "method": {"name": "the quasi-harmonic approximation to first order (Grüneisen's relation), by finite displacements in r²SCAN", "program": "The DFT code for the forces and stresses, with our own scripts for the phonons and their sums", "known_error": "In our test of r²SCAN on 24 metals, mostly elements, the mean coefficient near 300 K was typically 10% from the measured one, and nine in ten were within 27%, while along an axis r²SCAN and PBEsol differed by up to 7 × 10⁻⁶/K in seven metals, and by 17 in a layered one."}, "notes": ["The phonons are frozen waves at 3 special wavevectors, in supercells of up to 24 atoms, with the crystal pulled and pushed by up to 0.8%.", "The modes and the stiffness are kept as at 0 K, so above 300 K a real crystal's coefficient usually rises further than these do.", "The full quasi-harmonic approximation, which lets the crystal soften as it swells and here, as a simplification, takes each frequency as a straight line in the strain, is no surer than the first order.", "In our test, a finer set of wavevectors typically moved the Grüneisen parameter of a group of modes by under 0.1, but by up to 0.4, and its mean frequency by up to 6%.", "The listed modes are at the volume of 0 K, and their Grüneisen parameters are for pressure from all sides. A single mode's is less sure than a group's, above all at a low frequency.", "In a metal the axes are much less sure than their mean.", "Left out are defects, melting and other changes of phase, and any anharmonicity beyond the modes' shift with strain.", "A mean coefficient is over the directions, and at one temperature unless a range is named. The bulk moduli are Reuss's bound. Those at 0 and 300 K are the static lattice's at those temperatures' volumes, so they have only the softening that comes from swelling. The modes are grouped by frequency, and their Grüneisen parameters are weighted by heat capacity. Those, the thermal pressures and any compliances are at the volume of 0 K with zero-point motion, and the mean coefficient is the thermal pressure over three times the modulus there.", "Wavevectors q are in the reciprocal axes of the conventional cell.", "The remaining notes are on the crystal's structure and ground state.", "A real form can lie above another if it is made at high pressure or temperature. DFT can also misrank two forms, as r²SCAN puts rutile above anatase, and hcp Co above bcc."], "caution": "The crystal's structure or ground state is in some doubt; see the notes after the results.", "values": {"mean_linear_expansion_at_300_K_1e-6_per_K": 5.1, "expansion_by_axis_at_300_K_1e-6_per_K": {"a": 4.8, "b": 4.8, "c": 5.6}, "thermal_pressure_by_axis_at_300_K_MPa_per_K": {"a": 3.0, "b": 3.0, "c": 2.6}, "compliances_at_0_K_per_TPa": {"S11 + S12": 2.16, "S13": -0.65, "S33": 3.64}, "mean_linear_expansion_by_temperature_1e-6_per_K": {"100 K": 1.6, "200 K": 3.8, "300 K": 5.1, "400 K": 5.7, "500 K": 6.1, "700 K": 6.5, "1000 K": 6.7, "1300 K": 6.8}, "mean_linear_expansion_from_300_to_1000_K_1e-6_per_K": 6.3, "fully_quasi_harmonic_expansion_at_300_K_1e-6_per_K": 5.2, "mean_gruneisen_parameter_at_300_K": 1.11, "mean_frequency_by_third_of_the_modes_cm-1": {"lowest": 180, "middle": 301, "highest": 596}, "gruneisen_parameter_by_third_of_the_modes": {"lowest": 0.9, "middle": 1.2, "highest": 1.4}, "part_of_mean_expansion_by_third_of_the_modes_1e-6_per_K": {"lowest": 1.7, "middle": 1.9, "highest": 1.5}, "thermal_pressure_at_300_K_MPa_per_K": 2.8, "zero_point_swelling_percent_of_volume": 0.58, "volume_at_300_K_Å3_per_atom": 12.68, "density_at_300_K_g_per_cm3": 4.79, "static_bulk_modulus_GPa": 190, "bulk_modulus_at_0_K_GPa": 186, "bulk_modulus_at_300_K_GPa": 184, "heat_capacity_at_constant_pressure_at_300_K_J_per_K_mol_atoms": 19.6, "specific_heat_at_300_K_J_per_g_K": 0.535, "electrons_part_of_heat_capacity_J_per_K_mol_atoms": 0.3, "calculated_wavevectors": [{"at": "q = (1/4, 0, 1/4)", "percent_of_zone": 25.0, "modes_as_cm-1_and_gruneisen_parameter": [[92, 0.6], [103, 0.7], [155, 1.3], [203, 1.33], [203, 1.2], [235, 0.84], [259, 1.43], [287, 1.19], [294, 0.49], [298, 1.07], [306, 0.95], [350, 1.06], [583, 1.42], [597, 1.51], [598, 1.66], [606, 1.62], [609, 1.29], [622, 1.21]]}, {"at": "q = (1/4, 0, 3/4)", "percent_of_zone": 25.0, "modes_as_cm-1_and_gruneisen_parameter": [[139, 1.1], [144, 0.8], [186, 1.14], [192, 1.01], [204, 1.47], [232, 0.84], [248, 1.52], [274, 0.46], [275, 1.2], [303, 0.82], [320, 0.93], [336, 1.08], [575, 1.52], [595, 1.52], [595, 1.67], [603, 1.63], [607, 1.21], [619, 1.19]]}, {"at": "q = (1/2, 1/4, 1/4)", "percent_of_zone": 50.0, "modes_as_cm-1_and_gruneisen_parameter": [[105, -0.4], [123, 0.6], [192, 0.75], [225, 1.13], [232, 1.25], [240, 1.6], [253, 1.48], [266, 1.58], [285, 0.86], [295, 1.22], [360, 1.41], [378, 1.35], [572, 1.45], [584, 1.44], [586, 1.44], [595, 1.5], [607, 1.28], [607, 1.22]]}]}, "measured": ["Measured on Ti2N (P42/mnm): density 4.91 g/cm³ (X-ray density).", "Measured on Ti2N (P42/mnm): density 4.913 g/cm³ (X-ray density).", "Measured: volume 12.58 Å³/atom (diffraction)."], "structure": {"origin_choice": 2, "cell": {"a": 4.128, "c": 8.856}, "sites": [["Ti", "8e", 0, 0.25, 0.1061], ["N", "4a", 0, 0.75, 0.125]], "relaxed_in": "r²SCAN", "starting_structure": "a measured one from the Crystallography Open Database"}, "ground_state": {"method": "r²SCAN", "program": "dft", "energy_above_hull_meV_per_atom": 16, "magnetic_order": "none"}, "notes_on_the_results": {"notes": ["The wavevectors were chosen by the learned potentials PET-OMAD and PET-MAD, which give 3.7 and 5.1 × 10⁻⁶/K for the mean coefficient at 300 K, on structures that the potentials relaxed and DFT didn't. In our tests such a set typically missed a denser one's mean coefficient by 1%, and one time in ten by 4%, and an axis by three times as much.", "Modes with a negative Grüneisen parameter cancel 1% of what the rest adds to the mean coefficient.", "In DFT the crystal has no imaginary mode at the wavevectors that were calculated for these numbers, near the volume that zero-point motion gives it. The electrons are smeared by 0.25 eV, which can hide an instability that comes from states near the Fermi level. The crystal is stable throughout the zone in the learned potentials PET-OMAD, PET-MAD and PET-OMat, on structures that the potentials relaxed and DFT didn't.", "A separate calculation of its harmonic spectrum, by frozen waves, found no imaginary mode at its own wavevectors.", "The remaining notes are on the crystal's structure and ground state.", "The crystal lies 16 meV per atom above another structure of this formula, a measured one (COD 1100031) in space group P4_2/mnm."]}, "run_times": {"this_property": ["The learned potential PET-OMAD, relaxation, and quasi-harmonic phonons in supercells (6-atom unit cell): 58 s on 4 vCPUs (Intel Xeon).", "The learned potential PET-MAD, relaxation, and quasi-harmonic phonons in supercells (6-atom unit cell): 71 s on 4 vCPUs (Intel Xeon).", "The learned potential PET-OMat, relaxation, and quasi-harmonic phonons in supercells (6-atom unit cell): 70 s on 4 vCPUs (Intel Xeon).", "r²SCAN single point (6 atoms, 1,152 k-points): 10 s on 4 vCPUs (AMD EPYC).", "r²SCAN single point, 11 runs (6 atoms, 1,152 k-points): 7 to 13 s each on 4 vCPUs, summing to 1.7 min.", "r²SCAN single point, 84 runs (24 atoms, 112 k-points): 19 to 80 s each on 16 vCPUs, summing to 59 min.", "Together these used 16 vCPU-hours."]}}